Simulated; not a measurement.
{"formula": "Rb5NpF9", "space_group": "Cmc2_1", "property": "Bader charges", "method": {"name": "r²SCAN+U (U = 1 eV on Np), with Bader's analysis of the density", "program": "our DFT code", "known_error": "In our tests on over 100 crystals, our DFT code's and VASP's mean charges of an element differed by 0.01 e in the median, and by about 0.3 e at most, in perchlorates, where our DFT code's match a calculation with all the electrons."}, "notes": ["Sites are numbered by element in the order of the structure's list, and are given only where an element's atoms differ by 0.05 e or more.", "A Bader charge is not an oxidation state: in a salt it's usually smaller, and in an alloy it also counts how the atoms share the space.", "Our own script averages the atoms' charges, and gives any maximum of the density on a bond between two like atoms of a non-metal or metalloid to those atoms.", "The values leave out spin–orbit coupling.", "The remaining notes are on the crystal's structure and ground state.", "The ground state's moments on neptunium are the spins alone, without the orbital moments that spin–orbit coupling brings. The real moments on neptunium, and their order, may be quite different, or they may vanish.", "With spin–orbit coupling a gap in r²SCAN+U is usually too narrow, so it needn't be nearer the real one than the gap without.", "r²SCAN+U can choose the wrong magnetic order, or give one to a crystal that really has none."], "caution": "The crystal's structure or ground state is in some doubt; see the notes after the results.", "structure": {"cell": {"a": 8.201, "b": 13.201, "c": 10.826}, "sites": [["Rb", "4a", 0, 0.0796, 0], ["Rb", "8b", 0.2472, 0.3965, 0.1909], ["Rb", "8b", 0.2446, 0.1412, 0.3423], ["Np", "4a", 0, 0.3386, 0.5384], ["F", "4a", 0, 0.0193, 0.2529], ["F", "4a", 0, 0.1584, 0.5142], ["F", "4a", 0, 0.2545, 0.7329], ["F", "4a", 0, 0.3015, 0.3364], ["F", "4a", 0, 0.4518, 0.692], ["F", "8b", 0.1716, 0.4603, 0.4674], ["F", "8b", 0.2394, 0.2183, 0.064]], "relaxed_in": "r²SCAN+U (U = 1 eV on Np)", "starting_structure": "a guess, made by putting other elements into another crystal's structure, and relaxing or resizing it with learned potentials"}, "values": {"mean_charges_e": {"Rb": 0.9, "Np": 2.82, "F": -0.81}, "charges_of_unlike_sites_e": {"F1": -0.88, "F2": -0.82, "F3": -0.83, "F4": -0.79, "F5": -0.79, "F6": -0.8, "F7": -0.81}, "mean_basin_volumes_Å3": {"Rb": 25.2, "Np": 15.3, "F": 16.1}}, "ground_state": {"method": "r²SCAN+U", "program": "our DFT code", "energy_above_hull_meV_per_atom": 0, "magnetic_order": "ferromagnetic", "kind_of_order_is_decided_in_this_method": false}, "notes_on_the_results": {"notes": ["The basins leave out 2% of the cell, where the density is under 0.001 electrons per bohr³.", "The remaining notes are on the crystal's structure and ground state.", "The magnetic order is undecided, since the lowest states are too close to rank with confidence."]}, "run_times": {"this_property": ["Our DFT code, r²SCAN+U single point with Bader charges (30 atoms, 72 k-points, spin-polarised): 46 s on 16 vCPUs (AMD EPYC)."]}}